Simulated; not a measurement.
{"formula": "Hf2ZnAs", "space_group": "P2_1/m", "property": "plasma frequency and Fermi velocity", "method": {"name": "r²SCAN", "program": "The DFT code and BoltzTraP2 26.3.1", "known_error": "In our tests on 28 metals, its plasma frequencies missed the measured ones by 13% in the median and were mostly too high, most of all in the magnets Fe and FeSn, at 1.7 and 2.6 times the measured."}, "notes": ["BoltzTraP2 interpolated the bands from 1045 irreducible k-points. The sums over the Fermi surface are at 300 K, without spin–orbit coupling. The plasma frequency is Drude's, unscreened. All electrons are taken to have one mean free path λ, which isn't calculated. Correlations that make electrons heavier are left out."], "values": {"plasma_frequency_eV": 3.8, "rms_fermi_velocity_1e5_m_per_s": 4.8, "resistivity_times_mean_free_path_1e-16_ohm_m2": 17.1, "lowest_plasma_frequency_eV": 2.56, "highest_plasma_frequency_eV": 5.05, "resistivity_times_mean_free_path_along_best_axis_1e-16_ohm_m2": 9.81, "resistivity_times_mean_free_path_along_worst_axis_1e-16_ohm_m2": 35.2}, "structure": {"cell": {"a": 5.344, "b": 3.742, "c": 7.618, "beta": 110.38}, "sites": [["Hf", "2e", 0.207, 0.25, 0.4306], ["Hf", "2e", 0.2113, 0.25, 0.9241], ["Zn", "2e", 0.6772, 0.25, 0.7941], ["As", "2e", 0.6597, 0.25, 0.2925]], "relaxed_in": "r²SCAN", "starting_structure": "a calculated one from the Alexandria database"}, "ground_state": {"method": "r²SCAN", "program": "dft", "energy_above_hull_meV_per_atom": 62, "magnetic_order": "none"}, "notes_on_the_results": {"notes": ["The plasma frequency is 5.05 eV along b, 3.34 at 5° from a and 2.56 at 5° from the normal to the ab plane, with a root mean square of 3.80. On their own k-mesh, these sums have 0.43 states per eV and atom at the Fermi level.", "The resistivity times λ is 9.81 × 10⁻¹⁶ Ω m² along b, 22.3 at 4° from a and 35.2 at 4° from the normal to the ab plane, with a harmonic mean of 17.1."]}, "run_times": {"this_property": ["r²SCAN single point with band energies, 5 runs (8 atoms, 320 k-points): from 11 s (bands at 160 k-points) to 27 s (bands at 1,045 k-points) on 16 vCPUs (AMD EPYC), summing to 82 s.", "BoltzTraP2, band interpolation and Boltzmann transport, 3 runs (8 atoms): from 3 s (4 bands, 160 irreducible k-points) to 6 s (5 bands, 1,045 irreducible k-points) on 4 vCPUs (Intel Xeon), summing to 12 s.", "Together these used 23 vCPU-minutes."]}}